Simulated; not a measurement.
{"formula": "Tl6PuBr8", "space_group": "P-31m", "property": "magnetic ground state among collinear orders", "method": {"name": "r²SCAN+U (U = 1 eV on Pu)", "program": "dft", "known_error": "Our tests don't give its error for the magnetic order of a compound of Np or Pu, and it can choose the wrong order, or give one to a crystal that really has none."}, "notes": ["The moments are spins alone, and a site's is that within a sphere whose radius is about 0.4 of its atom's shortest bond.", "The values with spin–orbit coupling rest on a further run, with no atom moved and the spins started along c. All the others leave it out. A small change in an actinide's spin doesn't show that the coupling matters little.", "The moments on plutonium are the spins alone, without the orbital moment, which opposes the spin and is usually as large or larger. The real moments on plutonium, and their order, may be quite different, or they may vanish. With five 5f electrons plutonium's real moment is about 1 μB at most, and with six it is zero, so a larger spin here doesn't mean a larger real moment.", "With spin–orbit coupling a gap in r²SCAN+U is usually too narrow, so it needn't be nearer the real one than the gap without."], "caution": "Some of these results are doubtful; see the notes after them.", "values": {"magnetic_order": "ferromagnetic", "kind_of_order_is_decided_in_this_method": false, "net_moment_μB_per_formula_unit": 6.0, "magnetisation_T": 0.13, "site_moments_μB": {"Pu": 5.48}, "with_spin_orbit": {"sizes_of_spin_moments_μB": {"Pu": 5.24}, "net_spin_moment_μB_per_formula_unit": 5.78}, "without_it_on_the_same_k_points": {"sizes_of_spin_moments_μB": {"Pu": 5.48}, "net_spin_moment_μB_per_formula_unit": 6.0}, "list_of_orders": [{"order": "parallel spins", "energy_meV_per_magnetic_atom": 0}, {"order": "spins opposed in none of the Pu–Pu pairs at 6.39 Å and 2/3 at 9.89 Å", "energy_meV_per_magnetic_atom": 0.6}, {"order": "spins opposed in all of the Pu–Pu pairs at 6.39 Å and none at 9.89 Å", "energy_meV_per_magnetic_atom": 0.6}, {"order": "spins opposed in all of the Pu–Pu pairs at 6.39 Å and 2/3 at 9.89 Å", "energy_meV_per_magnetic_atom": 1.3}]}, "structure": {"cell": {"a": 9.889, "c": 6.389}, "sites": [["Tl", "6k", 0.3839, 0, 0.2335], ["Pu", "1a", 0, 0, 0], ["Br", "2c", "1/3", "2/3", 0], ["Br", "6k", 0.257, 0, 0.7516]], "relaxed_in": "r²SCAN+U (U = 1 eV on Pu)", "starting_structure": "a calculated one from the Alexandria database"}, "ground_state": {"method": "r²SCAN+U", "program": "dft", "energy_above_hull_meV_per_atom": 71}, "notes_on_the_results": {"notes": ["By their coarse meshes of k-points, the list's energies can be several meV off.", "The magnetic order is undecided, since the lowest states are too close to rank with confidence. One of them has opposed spins and no net moment, and the values are for another.", "This is the lowest state found from four collinear starts. The list's distances and energies, per Pu, are from rougher runs with fewer k-points, on the structure relaxed from parallel spins. With the full k-points, and relaxed only where that promised a gain, the best other state lies 0.6 meV per Pu higher. The gap depends on the order: in r²SCAN+U and on the same k-points, another state, with opposed spins and no net moment, has a gap that is 0.05 eV wider.", "The electrons with a U may settle in several states, and this is the lowest that a search found in this cell."]}}